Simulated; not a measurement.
{"title": "C₂H₅* + H* → C₂H₆(g), at two bonded surface atoms (In–C₂H₅ and Sb–H) on InSb(110)", "sort": "recombinative desorption", "process": "epitaxy on InSb from the vapour, or its doping, pretreatment or contamination", "equation": "C₂H₅* + H* → C₂H₆(g)", "surface": "InSb(110): unreconstructed, and the face of cleavage rather than the usual one of growth. It is clean but for the reacting site. The site is two bonded surface atoms (In and Sb), of which the first bears C₂H₅ and the second H. In the equation, * marks a group on the surface.", "series": [{"series": "recombinative desorption, as the crystal changes (reaction: C₂H₅* + H* → C₂H₆(g); face: (110); cover of the other sites: none; site: two bonded surface atoms)", "what_changes": "the crystal", "here": "InSb, at two bonded surface atoms (In–C₂H₅ and Sb–H)"}, {"series": "recombinative desorption, as the reaction changes (crystal: InSb; face: (110); cover of the other sites: none; site: two bonded surface atoms)", "what_changes": "the reaction", "here": "C₂H₅* + H* → C₂H₆(g), at two bonded surface atoms (In–C₂H₅ and Sb–H)"}, {"series": "recombinative desorption, as the site changes (reaction: C₂H₅* + H* → C₂H₆(g); crystal: InSb; face: (110); cover of the other sites: none)", "what_changes": "the site", "here": "at two bonded surface atoms (In–C₂H₅ and Sb–H)"}], "method": {"slab": "The slab has 5 atomic layers, and was built at the bulk's r²SCAN+rVV10 lattice constants. Its lowest layer is held, as is the underside's ending of H. The top's reconstruction and cover were chosen, and weren't tested against others. For this record DFT relaxed all but the 24 held atoms of the slab's 80 (In₃₀Sb₃₀C₂H₁₈), in a periodic cell of 13.83 by 13.04 Å at 90° (1.80 nm²) that is 30 Å high.", "dft": "Plane-wave PAW DFT in our DFT code, with a cutoff of 510 eV (around which the plane waves fade out), a 2×2 mesh of k-points shifted from Γ by 0.5 and 0.5 of a step, Gaussian smearing of 0.02 eV and a dipole correction. Each gas is one molecule in a box, at the same cutoff. Structures were converged on r²SCAN+rVV10's own forces, to 0.03 eV/Å unless a doubt says otherwise, by our optimiser, in which a learned potential only chooses the next point. Each energy is then a single point with a search for lower electronic states, magnetic ones included. The values in HSE06-D3(BJ), rev-vdW-DF2, RPBE and ωB97M-V are such single points on r²SCAN+rVV10's structures, and not those methods' own minima or saddles. RPBE has no dispersion term, so can put a state that dispersion binds, as it does a large adsorbed molecule, far too high.", "search": "Paths were searched with the potential PET-MAD (PET-MAD-S 1.6, learned from r²SCAN without spin), with D3(BJ) added. From 1 choice of reacting atoms it relaxed 108 poses with the bonds half made, tried to climb from 14 of them to saddles, and drove the bonds from 26 other starts, and found 7 paths, repeats included. 3 of the lowest paths were then tried in DFT. The record gives one that runs downhill from the gas if there is one, and otherwise the lowest, preferring those without side reactions. Each saddle has a negative curvature in DFT, and was followed down on both sides. A lower path, or another reaction altogether, may exist.", "zero_point_terms": "They are harmonic, from the vibrations of 14 atoms at and around the reacting bonds, with all the others held. Each is for r²SCAN+rVV10's own states, and needn't suit a method whose value is between others."}, "known_errors": ["This sort of step missed our check against measurements. Against 6 measured barriers to the desorption of H₂ from Si, Ge and diamond, and of HCl and HBr from Ge, with zero-point terms added and the lowest of our mechanisms for each, r²SCAN+rVV10 was off by 0.33 eV on average (15% of their mean size), and too high in 4. On the same structures the error was 0.34 eV (15%) in HSE06-D3(BJ), 0.43 eV (19%) in rev-vdW-DF2, 0.49 eV (21%) in RPBE. Of 8 differences over 0.3 eV between those cases, r²SCAN+rVV10 had the right sign in 8, and was off by 0.63 eV (39%) on average. Most of the references rest on desorption peaks with an assumed prefactor, and are uncertain by about 15%. The largest misses, on diamond, are each for one mechanism. ", "In 94 random steps of this kind, a second search with two to four times the tries found a path more than 0.1 eV lower, or one with no barrier, in 6, where barriers averaged 1.0 eV. Six slower ones hadn't ended, and neither search can find a mechanism that wasn't among its routes.", "On our structures, mostly of non-metals, VASP's single points repeated 133 of r²SCAN+rVV10's barriers to 0.008 eV on average (1% of their mean size), and 159 reaction energies to 0.012 eV (1%). A finer k-mesh moved such values by under 0.01 eV on average (under 1%), and by 0.17 eV at most.", "Energies are electronic ones, extrapolated to no smearing, with no zero-point, thermal or entropy terms and no spin–orbit coupling. They hold for this slab and coverage, and the slab's size wasn't varied for this case."], "reacting_bonds": {"site_and_mechanism": "the two groups join and leave", "bonds_to_form": ["C74–H73"], "bonds_to_break": ["In8–C74", "Sb4–H73"]}, "outcome": "One saddle was found on the path.", "values": [{"quantity": "barrier", "definition": "The energy of the saddle less that of the surface before the step. The path itself starts 0.28 eV above the latter, and no barrier between those two was calculated.", "eV": {"r²SCAN+rVV10": 1.22, "HSE06-D3(BJ)": 1.33, "rev-vdW-DF2": 1.16, "RPBE": 1.23, "ωB97M-V": 1.54}, "agreement": "The slab's 4 methods with dispersion span 0.38 eV, or 31% of r²SCAN+rVV10's value.", "zero_point_term_to_add_eV": {"r²SCAN+rVV10": -0.05}}, {"quantity": "reverse barrier", "definition": "The energy of the saddle less that of the path's end.", "eV": {"r²SCAN+rVV10": 2.19, "HSE06-D3(BJ)": 2.28, "rev-vdW-DF2": 2.12, "RPBE": 2.25, "ωB97M-V": 2.45}, "agreement": "The slab's 4 methods with dispersion span 0.33 eV, or 15% of r²SCAN+rVV10's value.", "zero_point_term_to_add_eV": {"r²SCAN+rVV10": -0.18}}, {"quantity": "reaction energy", "definition": "The energy of the products apart less that of the surface before the step. It's negative where the step releases energy. The surface after is the lowest of 2 relaxed forms.", "eV": {"r²SCAN+rVV10": -0.7, "HSE06-D3(BJ)": -0.63, "rev-vdW-DF2": -0.76, "RPBE": -1.17, "ωB97M-V": -0.59}, "agreement": "The slab's 4 methods with dispersion agree on the sign, and span 0.17 eV, or 24% of r²SCAN+rVV10's value. RPBE, without dispersion, has the same sign as r²SCAN+rVV10.", "zero_point_term_to_add_eV": {"r²SCAN+rVV10": 0.1}}, {"quantity": "reaction energy before anything leaves", "definition": "The energy of the path's end less that of the surface before the step.", "eV": {"r²SCAN+rVV10": -0.97, "HSE06-D3(BJ)": -0.95, "rev-vdW-DF2": -0.97, "RPBE": -1.02, "ωB97M-V": -0.91}, "agreement": "The slab's 4 methods with dispersion agree on the sign, and span 0.06 eV, or 6% of r²SCAN+rVV10's value. RPBE, without dispersion, has the same sign as r²SCAN+rVV10.", "zero_point_term_to_add_eV": {"r²SCAN+rVV10": 0.13}}, {"quantity": "desorption energy of what leaves", "definition": "The energy of the products apart less that of the path's end. It includes the surface's relaxation afterwards, and no barrier to it was searched for.", "eV": {"r²SCAN+rVV10": 0.27, "HSE06-D3(BJ)": 0.33, "rev-vdW-DF2": 0.21, "RPBE": -0.15, "ωB97M-V": 0.31}, "agreement": "The slab's 4 methods with dispersion agree on the sign, and span 0.12 eV, or 44% of r²SCAN+rVV10's value. RPBE, without dispersion, has the opposite sign to r²SCAN+rVV10.", "zero_point_term_to_add_eV": {"r²SCAN+rVV10": -0.02}}], "rate_constants": {"about": "log₁₀ of rates in s⁻¹ over one saddle at one site, by harmonic transition-state theory. Each takes its method's energies, and r²SCAN+rVV10's quantum vibrations of the atoms that the zero-point terms cover, with those under 50 cm⁻¹ raised to that. The spread is that of the methods with dispersion. It isn't the whole error, since tunnelling, other paths, anharmonic motion and the other atoms' entropy are left out. None is given where a barrier is too low for the theory, or from a molecule that the method binds by under 3kT. They haven't been checked against measurements, and aren't rates of growth or etching.", "tables": [{"of": "From the surface before the step over the saddle.", "rates": [{"celsius": 300, "log10_per_second": {"r²SCAN+rVV10": 2.5, "HSE06-D3(BJ)": 1.6, "rev-vdW-DF2": 3.1, "RPBE": 2.5, "ωB97M-V": -0.2}, "spread_in_decades": 3.3}, {"celsius": 400, "log10_per_second": {"r²SCAN+rVV10": 4.1, "HSE06-D3(BJ)": 3.3, "rev-vdW-DF2": 4.6, "RPBE": 4.0, "ωB97M-V": 1.7}, "spread_in_decades": 2.9}, {"celsius": 500, "log10_per_second": {"r²SCAN+rVV10": 5.2, "HSE06-D3(BJ)": 4.6, "rev-vdW-DF2": 5.7, "RPBE": 5.2, "ωB97M-V": 3.2}, "spread_in_decades": 2.5}]}, {"of": "Backwards from the path's end over the saddle. The molecule can desorb instead, so this doesn't rank gases by how readily they react.", "rates": [{"celsius": 300, "log10_per_second": {"r²SCAN+rVV10": -5.7, "HSE06-D3(BJ)": -6.5, "rev-vdW-DF2": -5.2, "RPBE": null, "ωB97M-V": -8.0}, "spread_in_decades": 2.8}, {"celsius": 400, "log10_per_second": {"r²SCAN+rVV10": -3.1, "HSE06-D3(BJ)": -3.8, "rev-vdW-DF2": -2.6, "RPBE": null, "ωB97M-V": -5.0}, "spread_in_decades": 2.4}, {"celsius": 500, "log10_per_second": {"r²SCAN+rVV10": -1.1, "HSE06-D3(BJ)": -1.7, "rev-vdW-DF2": null, "RPBE": null, "ωB97M-V": -2.8}}]}]}, "states": {"about": "All of these are r²SCAN+rVV10's, unless a key names another method. An atom's number is its place in the cell, and a bonded neighbour is any atom within about 1.3 times the sum of the covalent radii, which at a saddle can be a mere contact. Energies count from the surface before the step, with any arriving gas far away. An imaginary wavenumber is from DFT's curvature along a direction that the optimiser's model gave, so its size is a lower limit. A slab's gap and edges are those of the whole thin slab at its k-points, surface states and underside included, so they aren't the material's own. Those points omit Γ, so they can overstate even the slab's gap, and serve only to compare states. Where a molecule has no bound empty level, its LUMO is a state of its box. The dipole is the whole cell's, and is positive where its positive end is on top.", "in_order": [{"state": "the surface before the step", "is": "a minimum", "energy_eV": 0.0, "lengths_Å": {"C74–H73": 4.67, "In8–C74": 2.19, "Sb4–H73": 1.71}, "bonded_neighbours_Å": {"Sb4": "H73 1.71, In7 2.83, In16 2.84, In8 2.97", "In8": "C74 2.19, Sb5 2.83, Sb20 2.84, Sb4 2.97", "H73": "Sb4 1.71", "C74": "H80 1.09, H79 1.09, C75 1.52, In8 2.19"}, "bader_charges_e": {"Sb4": -0.09, "In8": 0.74, "H73": -0.29, "C74": -0.3}, "gap_eV": {"r²SCAN+rVV10": 1.48, "HSE06-D3(BJ)": 1.8}, "band_edges_from_the_vacuum_eV": {"r²SCAN+rVV10": {"highest_filled": -4.97, "lowest_empty": -3.48}, "HSE06-D3(BJ)": {"highest_filled": -5.11, "lowest_empty": -3.31}}, "dipole_e_Å": 0.32}, {"state": "the path's start", "is": "a minimum", "energy_eV": 0.28, "lengths_Å": {"C74–H73": 3.37, "In8–C74": 2.19, "Sb4–H73": 1.75}}, {"state": "the saddle", "is": "a saddle", "energy_eV": 1.22, "lengths_Å": {"C74–H73": 1.68, "In8–C74": 2.37, "Sb4–H73": 2.02}, "angles_deg": {"In8–C74–H73": 53, "Sb4–H73–C74": 160}, "imaginary_wavenumber_per_cm": 1113, "bonded_neighbours_Å": {"Sb4": "H73 2.02, In7 2.80, In16 2.84, In8 3.24", "In8": "H73 1.92, C74 2.37, Sb20 2.77, Sb5 2.78, Sb4 3.24", "H73": "In8 1.92, Sb4 2.02", "C74": "H80 1.09, H79 1.10, C75 1.51, In8 2.37"}, "bader_charges_e": {"Sb4": -0.32, "In8": 0.68, "H73": -0.1, "C74": -0.3}, "gap_eV": {"r²SCAN+rVV10": 1.47, "HSE06-D3(BJ)": 1.79}, "dipole_e_Å": 0.34}, {"state": "the path's end", "is": "a minimum", "energy_eV": -0.97, "lengths_Å": {"C74–H73": 1.1, "In8–C74": 3.27, "Sb4–H73": 3.73}, "bonded_neighbours_Å": {"Sb4": "In7 2.81, In8 2.81, In16 2.84", "In8": "Sb20 2.80, Sb4 2.81, Sb5 2.81", "H73": "C74 1.10", "C74": "H80 1.09, H73 1.10, H79 1.10, C75 1.52"}, "bader_charges_e": {"Sb4": -0.42, "In8": 0.51, "H73": -0.03, "C74": 0.02}, "gap_eV": {"r²SCAN+rVV10": 1.45, "HSE06-D3(BJ)": 1.76}, "dipole_e_Å": 0.35}, {"state": "the surface after the step", "is": "a minimum", "bonded_neighbours_Å": {"Sb4": "In8 2.81, In7 2.81, In16 2.84", "In8": "Sb20 2.80, Sb5 2.81, Sb4 2.81"}, "bader_charges_e": {"Sb4": -0.42, "In8": 0.47}, "gap_eV": {"r²SCAN+rVV10": 1.44, "HSE06-D3(BJ)": 1.75}, "band_edges_from_the_vacuum_eV": {"r²SCAN+rVV10": {"highest_filled": -5.04, "lowest_empty": -3.59}, "HSE06-D3(BJ)": {"highest_filled": -5.16, "lowest_empty": -3.41}}, "dipole_e_Å": 0.25}, {"state": "the leaving gas", "is": "a molecule of C₂H₆", "lengths_Å": {"C74–H73": 1.09}, "bonded_neighbours_Å": {"H73": "C74 1.09", "C74": "H79 1.09, H80 1.09, H73 1.09, C75 1.52"}, "bader_charges_e": {"H73": -0.02, "C74": 0.06}, "homo_lumo_gap_eV": {"r²SCAN+rVV10": 8.37, "HSE06-D3(BJ)": 8.78}}]}, "structures": {"about": "Positions in Å of the reacting groups and the atoms that hold them, with the vacuum along +z. The slab is periodic in its plane, so two bonded atoms may be printed a cell apart. The minima and saddles are r²SCAN+rVV10's.", "the path's start": "Sb4 2.27 4.63 16.80; Sb5 6.89 4.54 16.96; In7 -0.14 5.90 16.08; In8 5.08 6.67 16.69; In16 2.27 3.15 14.37; Sb20 4.66 8.06 14.28; H73 3.14 5.88 15.94; C74 4.38 7.67 18.50; C75 4.51 6.80 19.75; H76 4.15 7.33 20.64; H77 3.92 5.88 19.66; H78 5.54 6.51 19.94; H79 4.97 8.59 18.59; H80 3.35 7.97 18.31", "the saddle": "Sb4 2.28 4.52 16.98; Sb5 6.93 4.49 16.96; In7 -0.03 5.87 16.14; In8 4.91 6.28 16.31; In16 2.36 3.28 14.42; Sb20 4.58 8.06 14.21; H73 3.31 6.20 17.37; C74 4.11 7.40 18.24; C75 4.40 6.67 19.53; H76 4.21 7.30 20.40; H77 3.78 5.78 19.64; H78 5.45 6.35 19.59; H79 4.81 8.23 18.06; H80 3.11 7.84 18.20", "the path's end": "Sb4 2.31 4.55 16.93; Sb5 6.92 4.55 16.93; In7 0.00 5.92 16.10; In8 4.61 5.94 16.12; In16 2.30 3.20 14.43; Sb20 4.61 8.07 14.30; H73 3.71 7.79 18.14; C74 4.63 7.93 18.71; C75 4.73 6.95 19.87; H76 5.65 7.11 20.44; H77 3.89 7.06 20.55; H78 4.74 5.91 19.52; H79 5.49 7.84 18.03; H80 4.63 8.97 19.05"}, "run_times": ["relaxations with the learned potential PET-MAD and D3(BJ) (80 atoms): 46 s on 8 vCPUs (AMD EPYC).", "search for the step's paths with the learned potential PET-MAD and D3(BJ) (80 atoms): 2,863 s on 16 vCPUs (Intel Xeon).", "r²SCAN+rVV10 relaxation in our DFT code, with the learned potential PET-MAD choosing the steps, 3 runs (72 to 80 atoms): 90 to 195 s each on 16 vCPUs (AMD EPYC, Intel Xeon).", "r²SCAN+rVV10 single point in our DFT code, with a search for lower electronic states, 7 runs (72 to 80 atoms): 184 to 908 s each on 16 vCPUs (AMD EPYC, AMD EPYC 9755, Intel Xeon, Intel Xeon 6975P-C).", "r²SCAN+rVV10 search for saddles and their ends in our DFT code, with the learned potential PET-MAD choosing the steps (80 atoms): 6,733 s on 16 vCPUs (Intel Xeon).", "r²SCAN+rVV10 relaxation of a molecule in our DFT code, with the learned potential PET-MAD choosing the steps (8 atoms): 83 s on 8 vCPUs (Intel Xeon).", "r²SCAN+rVV10 single point of a molecule in our DFT code, with a search for lower electronic states (8 atoms): 53 s on 8 vCPUs (Intel Xeon).", "rev-vdW-DF2 single point of a molecule in our DFT code, with a search for lower electronic states (8 atoms): 38 s on 8 vCPUs (Intel Xeon).", "RPBE single point of a molecule in our DFT code, with a search for lower electronic states (8 atoms): 116 s on 8 vCPUs (Intel Xeon).", "HSE06-D3(BJ) single point of a molecule in our DFT code, with a search for lower electronic states (8 atoms): 118 s on 8 vCPUs (Intel Xeon).", "ωB97M-V single point of a molecule in our DFT code, with a search for lower electronic states (8 atoms): 209 s on 8 vCPUs (Intel Xeon).", "rev-vdW-DF2 single point in our DFT code, with a search for lower electronic states (80 atoms): 316 s on 16 vCPUs (Intel Xeon).", "RPBE single point in our DFT code, with a search for lower electronic states (80 atoms): 200 s on 16 vCPUs (Intel Xeon).", "a run of our DFT code that needed more memory, 4 runs (72 to 80 atoms): 434 to 2,046 s each on 16 vCPUs (AMD EPYC 9755, Intel Xeon, Intel Xeon 6975P-C).", "HSE06-D3(BJ) single point in our DFT code, with a search for lower electronic states (80 atoms): 30 s on one H100.", "ωB97M-V single point in our DFT code, with a search for lower electronic states (80 atoms): 107 s on one H100.", "rev-vdW-DF2 single points on 3 structures in our DFT code, with a search for lower electronic states (80 atoms): 881 s on 16 vCPUs (Intel Xeon).", "RPBE single points on 3 structures in our DFT code, with a search for lower electronic states (80 atoms): 1,272 s on 16 vCPUs (Intel Xeon).", "HSE06-D3(BJ) single points on 3 structures in our DFT code, with a search for lower electronic states (80 atoms): 106 s on one H100.", "ωB97M-V single points on 3 structures in our DFT code, with a search for lower electronic states (80 atoms): 310 s on one H100.", "r²SCAN+rVV10 force constants by finite differences in our DFT code, 4 runs (72 to 80 atoms): 1,642 to 5,280 s each on 16 vCPUs (Intel Xeon).", "r²SCAN+rVV10 force constants by finite differences in our DFT code (8 atoms): 170 s on 8 vCPUs (Intel Xeon)."]}